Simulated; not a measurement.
{"formula": "AuSBr", "space_group": "P2_1/c", "property": "spin–orbit splittings at the band edges", "method": {"name": "r²SCAN with spin–orbit coupling", "program": "dft", "known_error": "In our tests on 11 semiconductors with no atom heavier than tellurium, r²SCAN's split-off energies were typically 5% under the measured ones (in Carrier and Wei, arXiv:cond-mat/0403409), while its gaps are usually too narrow, and its spin splittings have had only one test against measurement (Sakano et al., arXiv:1205.3005)."}, "notes": ["The bands, and so the gap, were made self-consistent with spin–orbit coupling, with no atom moved.", "The crystal has an inversion, which with time reversal keeps every level twofold, so no band's spins are split.", "Coordinates of k are in the reciprocal axes of the conventional cell.", "The remaining notes are on the crystal's structure and ground state.", "In our tests on compounds of Rh, Ir, Pd, Pt or Au with oxygen or a halogen, the gap in r²SCAN+rVV10 was typically 30 to 50% narrower than HSE06's, which may itself be too wide."], "caution": "The crystal's structure or ground state is in some doubt; see the notes after the results.", "values": {"r²SCAN_gap_without_the_coupling_eV": 1.25, "r²SCAN_gap_with_the_coupling_eV": 1.23, "valence_top_at": "near k = (0.44, 0.26, −0.24)", "conduction_bottom_at": "near k = (0, 0.42, 0)", "valence_spin_splitting_meV": 0, "valence_spin_splitting_coefficient_α_eV_Å": 0, "conduction_spin_splitting_meV": 0, "conduction_spin_splitting_coefficient_α_eV_Å": 0}, "structure": {"cell": {"a": 6.588, "b": 7.248, "c": 6.504, "beta": 107.22}, "sites": [["Au", "4e", 0.0323, 0.1254, 0.278], ["S", "4e", 0.1657, 0.6453, 0.9727], ["Br", "4e", 0.3242, 0.0892, 0.1117]], "relaxed_in": "r²SCAN+rVV10", "starting_structure": "a calculated one from the Alexandria database"}, "ground_state": {"method": "r²SCAN+rVV10", "program": "dft", "energy_above_hull_meV_per_atom": 18, "magnetic_order": "none"}, "notes_on_the_results": {"notes": ["Without the coupling, neither edge is a threefold level that lies clear of the other bands, so no split-off energy is given.", "The remaining notes are on the crystal's structure and ground state.", "The crystal lies 18 meV per atom above another structure of this formula, one from our own calculations in space group R-3."]}, "run_times": {"this_property": ["r²SCAN single point, 2 runs (12 atoms): 10 s (36 k-points) and 28 s (144 k-points) on 4 vCPUs (Intel Xeon).", "r²SCAN single point with band energies, 2 runs (12 atoms, 36 k-points): 10 s (bands at 58 k-points) and 15 s (bands at 86 k-points) on 16 vCPUs (Intel Xeon).", "r²SCAN single point with band energies (12 atoms, 36 k-points, bands at 34 k-points): 18 s on 4 vCPUs (Intel Xeon).", "r²SCAN+SOC single point with band energies (12 atoms, 36 k-points, with a search for the band edges over many further k-points): 16 s on 16 vCPUs (Intel Xeon).", "Together these used 15 vCPU-minutes."]}}